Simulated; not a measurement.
{"formula": "Bi2CuIrO6", "space_group": "P-1", "property": "relaxed structure and formation energy", "method": {"name": "r²SCAN+U (U = 3 eV on Cu)", "program": "dft", "known_error": "On oxides, oxysalts and halides of mono- and divalent Cu in our tests, each left out of the fit of its elements' energies, it missed measured formation enthalpies by 0.02 eV per atom on average. Its competing phases and elements may have used any of our builds. Put on one zero, their energies agreed within 0.13 meV per atom in nine of ten, but about one magnetic run in fifty ended in another state."}, "notes": ["A learned potential took the relaxation's first steps, and DFT finished it. No distortion of lower symmetry was looked for, except any that an order of spins or orbitals brings, so the crystal may be unstable against one.", "The values with spin–orbit coupling rest on a further run, with no atom moved and the spins started along c. All the others leave it out. In our tests on four compounds of Pb, formation energies lay 0.12 eV per atom below measured enthalpies on average without the coupling, and 0.03 below with it.", "The hull is built from a list of measured and predicted phases of these elements, in the same method. Most of those were relaxed by a learned potential and then loosely by DFT, which in a few left the potential's cell as it was.", "The energies of the metals with a U, and of O₂, F₂ and Cl₂, each have a shift that is fitted to measured formation enthalpies.", "The states at the Fermi level are averaged over about 0.1 eV.", "A label such as Bi1 counts that element's sites, in the structure's order.", "The formation energy is relative to rhombohedral Bi, Cu's fitted energy, fcc Ir and O₂'s fitted energy.", "Our list of phases has no other structure of this formula, so none was compared.", "The magnetic orders were compared without spin–orbit coupling, which is strong on Ir, and can change which is lowest.", "r²SCAN+U can choose the wrong magnetic order, or give one to a crystal that really has none.", "With a U, an order of the d orbitals can distort a crystal far more than it really does."], "caution": "Some of these results are doubtful; see the notes after them.", "structure": {"cell": {"a": 5.552, "b": 6.038, "c": 7.561, "alpha": 89.93, "beta": 88.2, "gamma": 84.14}, "sites": [["Bi", "2i", 0.009, 0.4299, 0.7634], ["Bi", "2i", 0.482, 0.074, 0.266], ["Cu", "1a", 0, 0, 0], ["Cu", "1h", 0.5, 0.5, 0.5], ["Ir", "1b", 0, 0, 0.5], ["Ir", "1e", 0.5, 0.5, 0], ["O", "2i", 0.1108, 0.0412, 0.7474], ["O", "2i", 0.1634, 0.267, 0.4334], ["O", "2i", 0.2016, 0.3399, 0.0246], ["O", "2i", 0.2925, 0.7736, 0.0686], ["O", "2i", 0.3426, 0.8328, 0.4726], ["O", "2i", 0.3913, 0.5513, 0.748]], "relaxed_in": "r²SCAN+U (U = 3 eV on Cu)", "before_relaxation": {"source": "a calculated one from the Alexandria database", "space_group": "P2_1/c", "cell": {"a": 5.595, "b": 6.208, "c": 9.223, "beta": 125.76}, "sites": [["Bi", "4e", 0.2455, 0.0739, 0.7389], ["Cu", "2a", 0, 0, 0], ["Ir", "2d", 0.5, 0, 0.5], ["O", "4e", 0.1344, 0.053, 0.248], ["O", "4e", 0.2086, 0.6539, 0.0288], ["O", "4e", 0.4014, 0.2309, 0.0717]]}}, "values": {"formation_energy_eV_per_atom": -1.086, "energy_above_hull_meV_per_atom": 97, "band_gap_eV": 0.0, "states_at_fermi_level_per_eV_per_atom": 0.15, "unenhanced_sommerfeld_coefficient_mJ_per_K2_per_mol_of_atoms": 0.35, "density_g_per_cm3": 10.14, "volume_Å3_per_atom": 12.6, "magnetic_order": "ferrimagnetic", "kind_of_order_is_decided_in_this_method": true, "net_moment_μB_per_formula_unit": 0.09, "formation_energy_with_spin_orbit_eV_per_atom": -1.007, "band_gap_with_spin_orbit_eV": 0.0, "states_at_fermi_level_with_spin_orbit_per_eV_per_atom": 0.26, "dimensions_of_bonding": 3, "is_polar": false, "nearest_neighbours_Å": {"Cu–O": 1.97, "Ir–O": 1.97, "Bi–O": 2.3}, "neighbours": {"Bi1": "7 O at 2.31 to 2.76 Å [1 more O at 3.22 Å]", "Bi2": "8 O at 2.30 to 2.97 Å [1 more O at 3.44 Å]", "Cu1 and Cu2": "6 O (4 at 1.97 to 2.12 and 2 at 2.45 to 2.51 Å) [CuO₆ octahedron, uneven bonds, angles 76 to 104°]", "Ir1 and Ir2": "6 O at 1.97 to 2.06 Å [IrO₆ octahedron, angles 81 to 99°]", "O1, O5 and O6": "1 Ir at 2.01 to 2.06 Å, 1 Cu at 1.97 to 2.12 Å and 2 Bi at 2.30 to 2.44 Å", "O2": "1 Ir at 1.99 Å, 3 Bi (1 at 2.35, 1 at 2.49 and 1 at 2.76 Å) and 1 Cu at 2.51 Å", "O3": "1 Ir at 2.01 Å, 3 Bi (1 at 2.31, 1 at 2.33 and 1 at 2.83 Å) and 1 Cu at 2.45 Å", "O4": "1 Ir at 1.97 Å, 1 Cu at 2.09 Å (Ir–O–Cu 146°) and 3 Bi (1 at 2.49, 1 at 2.67 and 1 at 2.97 Å)"}, "shortest_distances_of_other_pairs_Å": {"Bi–Cu": 3.14, "Bi–Ir": 3.23, "Bi–Bi": 3.65, "Cu–Ir": 3.78}, "lowest_mixture_of_other_formulas": [{"formula": "Bi2CuO4", "space_group": "P4/ncc", "share_of_atoms": 0.7, "formation_energy_eV_per_atom": -1.241, "structure_is_from": "the Materials Project"}, {"formula": "IrO2", "space_group": "P4_2/mnm", "share_of_atoms": 0.3, "formation_energy_eV_per_atom": -1.048, "structure_is_from": "the Materials Project"}], "energy_above_that_mixture_meV_per_atom": 97}, "notes_on_the_results": {"notes": ["The crystal's relaxation began in space group P2_1/c with 20 atoms in the primitive cell, and didn't keep that symmetry.", "Through its 7 O, Bi1 shares a face with 1 Cu, edges with 3 Bi, 1 Cu and 3 Ir, and corners with 6 Bi, 2 Cu and 1 Ir. Through its 8 O, Bi2 shares faces with 1 Cu and 1 Ir, edges with 3 Bi, 2 Cu and 2 Ir, and corners with 6 Bi, 1 Cu and 1 Ir. Through its 6 O, Cu1 shares faces with 2 Bi, edges with 4 Bi, and corners with 2 Bi and 6 Ir. Through its 6 O, Cu2 shares faces with 2 Bi, edges with 2 Bi, and corners with 4 Bi and 6 Ir. Through its 6 O, Ir1 shares edges with 6 Bi, and corners with 2 Bi and 6 Cu. Through its 6 O, Ir2 shares faces with 2 Bi, edges with 4 Bi, and corners with 2 Bi and 6 Cu.", "Occupations of the d shells' natural orbitals, out of 1 for each spin, with U = 3 eV on Cu: Cu1, majority 1.00 × 3, 0.99, 0.98 and minority 1.00, 0.99 × 2, 0.98, 0.51; Cu2, majority 1.00 × 3, 0.99, 0.98 and minority 1.00 × 2, 0.99, 0.98, 0.49.", "The electrons with a U may settle in several states, and this is the lowest that a search found in this cell. The orbitals with a U have less symmetry than the starting structure, and the atoms were free to follow.", "It has no gap, as the valence and conduction bands overlap, by at least 0.22 eV.", "With spin–orbit coupling it has no gap, as the valence and conduction bands, of both spins together, overlap by at least 0.24 eV. Without it there is none, as they overlap by at least 0.22 eV. The two overlaps come from different k-points, so a change in them needn't all be the coupling's.", "The crystal comes out as a metal with its U, which suits insulators: a U favours moments, and an order of charges or orbitals that would open a gap can be missed."]}, "run_times": {"relaxation_and_ground_state": ["The learned potential PET-MAD, first guess at the structure, which DFT may not use (20 atoms): 21 s on 4 vCPUs (AMD EPYC).", "r²SCAN+U single point, 3 runs (20 atoms): from 15 s (72 k-points, light settings) to 32 s (36 k-points, spin-polarised) on 4 vCPUs, summing to 72 s.", "r²SCAN+U single point, 78 runs: from 7 s (20 atoms, 80 k-points, light settings) to 4.5 min (40 atoms, 192 k-points, spin-polarised) on 16 vCPUs, summing to 46 min.", "r²SCAN+U search for the lowest filling of the orbitals, 3 runs (spin-polarised, light settings): from 59 s (40 atoms, 6 k-points) to 4.0 min (20 atoms, 12 k-points) on 4 vCPUs, summing to 6.7 min.", "r²SCAN+U relaxation, 10 runs (spin-polarised): from 48 s (20 atoms, 144 k-points, 8 steps) to 7.2 min (40 atoms, 180 k-points, 7 steps) on 16 vCPUs (AMD EPYC), summing to 22 min.", "r²SCAN+U single point with band energies, 2 runs (20 atoms, 350 k-points, spin-polarised): 76 s (bands at 44 k-points) and 84 s (bands at 430 k-points) on 16 vCPUs (AMD EPYC).", "r²SCAN+U single point with density of states (20 atoms, 80 k-points, 640-point k-mesh for the density of states, spin-polarised): 48 s on 16 vCPUs (AMD EPYC).", "r²SCAN+U+SOC single point with density of states (20 atoms, 80 k-points, 640-point k-mesh for the density of states): 3.1 min on 16 vCPUs (AMD EPYC).", "r²SCAN+U+SOC single point with band energies (20 atoms, 80 k-points, bands at 20 k-points): 73 s on 16 vCPUs (AMD EPYC).", "Together these used 21 vCPU-hours."]}}